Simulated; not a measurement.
{"formula": "K2Tl2SnBr6", "space_group": "C2/m", "property": "electric field gradients and quadrupole couplings", "method": {"name": "r²SCAN+rVV10", "program": "dft", "known_error": "In our tests on 74 crystals, 83 quadrupole couplings of various elements lay typically 10% from the measured ones, and within 25% four times in five, though small ones can be far off."}, "notes": ["The gradients are for atoms at rest. Vzz is the tensor's principal value of largest size. A coupling is the size of eQVzz/h, for the isotope's tabulated quadrupole moment Q (Stone, IAEA, INDC(NDS)-0833, 2021). A site's number counts its element's sites in the structure's order.", "Spin–orbit coupling is left out, which can move the gradients at and beside Tl and Sn. In our tests it moved some heavy elements' by next to nothing, and Bi's in Bi₂Se₃ by over half.", "We haven't compared a gradient at Tl with measurement, so the known error doesn't cover it.", "The remaining notes are on the crystal's structure and ground state.", "Without spin–orbit coupling, the gap in r²SCAN+rVV10 of a halide of Tl or Pb is typically about 10% too narrow.", "With spin–orbit coupling a gap in r²SCAN+rVV10 is usually too narrow, so it needn't be nearer the real one than the gap without."], "structure": {"cell": {"a": 8.124, "b": 13.431, "c": 7.854, "beta": 109.47}, "sites": [["K", "4g", 0, 0.3386, 0], ["Tl", "4h", 0, 0.1789, 0.5], ["Sn", "2a", 0, 0, 0], ["Br", "4i", 0.2212, 0, 0.7608], ["Br", "8j", 0.2319, 0.1564, 0.2286]], "relaxed_in": "r²SCAN+rVV10", "starting_structure": "a calculated one from the Alexandria database"}, "values": {"sites": {"K": {"Vzz_1e21_V_per_m2": 0.6, "asymmetry": 0.7, "isotope": "39K", "quadrupole_coupling_size_MHz": 0.879, "highest_NQR_line_MHz": 0.474}, "Tl": {"Vzz_1e21_V_per_m2": -1.79, "asymmetry": 0.63}, "Sn": {"Vzz_1e21_V_per_m2": 0.62, "asymmetry": 0.39}, "Br1": {"Vzz_1e21_V_per_m2": 6.18, "asymmetry": 0.08, "Vzz_axis": "towards a neighbouring Sn", "isotope": "79Br", "quadrupole_coupling_size_MHz": 46.2, "highest_NQR_line_MHz": 23.1}, "Br2": {"Vzz_1e21_V_per_m2": 13.3, "asymmetry": 0.56, "Vzz_axis": "along its bonds to Sn and Tl", "isotope": "79Br", "quadrupole_coupling_size_MHz": 99.3, "highest_NQR_line_MHz": 52.1}}}, "ground_state": {"method": "r²SCAN+rVV10", "program": "dft", "energy_above_hull_meV_per_atom": 42, "magnetic_order": "none"}, "notes_on_the_results": {"notes": ["By Löwdin's projections, Br1's p orbital along the axis of Vzz holds 1.78 electrons, and the two across it 1.86 each on average; Br2's p orbital along the axis of Vzz holds 1.72 electrons, and the two across it 1.89 each on average. These counts move charge from anions to cations, so they compare only between sites with like neighbours, and to about 0.03 electron. In our tests an imbalance of under 0.2 electron followed the gradient poorly."]}, "run_times": {"this_property": ["r²SCAN+rVV10 single point with electric field gradients (11 atoms, 96 k-points): 15 s on 16 vCPUs (Intel Xeon).", "r²SCAN+rVV10 single point (11 atoms, 96 k-points): 16 s on 16 vCPUs (Intel Xeon).", "Together these used 8.3 vCPU-minutes."]}}